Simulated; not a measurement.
{"formula": "V2Pd3Pt4", "space_group": "C2/m", "property": "relaxed structure and formation energy", "method": {"name": "r²SCAN", "program": "dft", "known_error": "On magnetic metals in our tests, it missed measured formation enthalpies by 0.08 eV per atom and volumes by 2% on average. Its competing phases and elements may have used any of our builds. Put on one zero, their energies agreed within 0.13 meV per atom in nine of ten, but about one magnetic run in fifty ended in another state."}, "notes": ["A learned potential took the relaxation's first steps, and DFT finished it. No distortion of lower symmetry was looked for, except any that an order of spins or orbitals brings, so the crystal may be unstable against one.", "The values with spin–orbit coupling rest on a further run, with no atom moved and the spins started along c. All the others leave it out.", "The hull is built from a list of measured and predicted phases of these elements, in the same method. Most of those were relaxed by a learned potential and then loosely by DFT, which in a few left the potential's cell as it was.", "In our tests the cohesive energies of 22 transition metals missed by 0.4 eV per atom on average, and a compound carries its elements' errors in proportion.", "The states at the Fermi level are averaged over about 0.1 eV.", "A label such as Pd1 counts that element's sites, in the structure's order.", "The formation energy is relative to bcc V, fcc Pd (ferromagnetic in r²SCAN, unlike the real metal; the moments lower that metal by about 10 meV per Pd atom) and fcc Pt.", "Our list of phases has no other structure of this formula, so none was compared.", "r²SCAN can give a metal moments that are too large, or that the real one lacks, and can choose the wrong order."], "values": {"formation_energy_eV_per_atom": -0.406, "energy_above_hull_meV_per_atom": 13, "cohesive_energy_eV_per_atom": 5.34, "band_gap_eV": 0.0, "states_at_fermi_level_per_eV_per_atom": 0.85, "unenhanced_sommerfeld_coefficient_mJ_per_K2_per_mol_of_atoms": 1.99, "density_g_per_cm3": 15.15, "volume_Å3_per_atom": 14.63, "magnetic_order": "antiferromagnetic", "kind_of_order_is_decided_in_this_method": true, "net_moment_μB_per_formula_unit": 0.0, "formation_energy_with_spin_orbit_eV_per_atom": -0.398, "band_gap_with_spin_orbit_eV": 0.0, "states_at_fermi_level_with_spin_orbit_per_eV_per_atom": 0.86, "dimensions_of_bonding": 3, "is_polar": false, "nearest_neighbours_Å": {"Pd–Pt": 2.7, "V–Pd": 2.71, "Pt–Pt": 2.72}, "neighbours": {"V": "5 Pd (1 at 2.71, 2 at 2.73 and 2 at 2.75 Å) and 7 Pt at 2.73 to 2.78 Å [cuboctahedron]", "Pd1": "8 Pt (2 at 2.70, 4 at 2.74 and 2 at 2.75 Å) and 4 V at 2.75 Å [cuboctahedron]", "Pd2": "3 V (1 at 2.71 and 2 at 2.73 Å), 3 Pd (2 at 2.71 and 1 at 2.80 Å) and 6 Pt (1 at 2.74, 3 at 2.77 and 2 at 2.78 Å) [cuboctahedron]", "Pt1": "6 Pd at 2.70 to 2.78 Å, 3 Pt (2 at 2.73 and 1 at 2.81 Å) and 3 V (2 at 2.73 and 1 at 2.74 Å) [cuboctahedron]", "Pt2": "4 Pt (2 at 2.72 and 2 at 2.73 Å), 4 V (1 at 2.73, 2 at 2.75 and 1 at 2.78 Å) and 4 Pd (2 at 2.74, 1 at 2.75 and 1 at 2.77 Å) [cuboctahedron]"}, "shortest_distances_of_other_pairs_Å": {"V–V": 3.88}, "lowest_mixture_of_other_formulas": [{"formula": "VPt2", "space_group": "Immm", "share_of_atoms": 0.479, "formation_energy_eV_per_atom": -0.615, "structure_is_from": "the Materials Project"}, {"formula": "VPd4Pt3", "space_group": "Immm", "share_of_atoms": 0.333, "formation_energy_eV_per_atom": -0.276, "structure_is_from": "Alexandria"}, {"formula": "VPd8", "space_group": "I4/mmm", "share_of_atoms": 0.188, "formation_energy_eV_per_atom": -0.173, "structure_is_by_analogy": true}], "energy_above_that_mixture_meV_per_atom": 13}, "structure": {"cell": {"a": 8.723, "b": 3.878, "c": 8.213, "beta": 108.51}, "sites": [["V", "4i", 0.3318, 0, 0.7759], ["Pd", "2a", 0, 0, 0], ["Pd", "4i", 0.3309, 0, 0.4454], ["Pt", "4i", -0.0006, 0, 0.3285], ["Pt", "4i", 0.3322, 0, 0.109]], "relaxed_in": "r²SCAN", "before_relaxation": {"source": "a calculated one from the Alexandria database", "space_group": "C2/m", "cell": {"a": 8.744, "b": 3.893, "c": 8.276, "beta": 108.08}, "sites": [["V", "4i", 0.3305, 0, 0.7738], ["Pd", "2a", 0, 0, 0], ["Pd", "4i", 0.33, 0, 0.4434], ["Pt", "4i", 0.0005, 0, 0.3265], ["Pt", "4i", 0.3321, 0, 0.1089]]}}, "run_times": {"relaxation_and_ground_state": ["The learned potential PET-OMat, first guess at the structure, which DFT may not use (9 atoms): 8 s on 4 vCPUs (Intel Xeon).", "r²SCAN single point, 2 runs (9 atoms): 15 s (72 k-points, spin-polarised) and 18 s (320 k-points, light settings) on 4 vCPUs (AMD EPYC).", "r²SCAN single point, 16 runs (spin-polarised): from 10 s (9 atoms, 320 k-points, light settings) to 66 s (18 atoms, 378 k-points) on 16 vCPUs, summing to 7.7 min.", "r²SCAN relaxation, 3 runs: from 12 s (9 atoms, 288 k-points, 6 steps) to 63 s (9 atoms, 300 k-points, spin-polarised, 14 steps) on 16 vCPUs (AMD EPYC), summing to 2.3 min.", "r²SCAN single point with band energies, 2 runs (18 atoms, 378 k-points, bands at 233 k-points, spin-polarised): 93 to 98 s each on 16 vCPUs (AMD EPYC).", "r²SCAN single point with density of states (18 atoms, 72 k-points, 576-point k-mesh for the density of states, spin-polarised): 67 s on 16 vCPUs (AMD EPYC).", "r²SCAN+SOC single point with density of states (18 atoms, 72 k-points, 576-point k-mesh for the density of states): 4.2 min on 16 vCPUs (AMD EPYC).", "Together these used 5.0 vCPU-hours."]}}